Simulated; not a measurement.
{"formula": "C12H10Cl2CuN2O5", "space_group": "P-1", "property": "orbital make-up of the electronic states", "method": {"name": "r²SCAN+rVV10, with Löwdin's projections of the states", "program": "our DFT code", "known_error": "In our tests on 61 crystals, our DFT code and VASP agreed within 0.05 eV on a centre and 1 point on a share nine times in ten, but another choice of orbitals often changes a share by 10 to 60% of itself, and typically moves a centre by 0.1 eV, or by 0.3 for an early metal's d and 0.7 for a metal's p."}, "notes": ["Our DFT code projects the states on free atoms' orbitals, made orthogonal by Löwdin's method, and our own script averages over energy, so counts and shares are approximate.", "A shell's centre is the mean energy of the middle 80% of its filled states, over all its element's atoms, and its marks are the means around their 10% and 90% points. Its count includes its share of the bonds, so a formally empty shell has one too.", "What a shell has below the lowest energy that is counted, as in the 2s bands of N, O and F, is left out, so its count can be short.", "Energies are from the valence-band top, and states are counted down to −12 eV. A shell may have gaps between its marks, so its centre is a mean and needn't be a level. Weight in a distant band can pull a mark far out, and the centre too.", "The shares of the highest filled and the lowest empty state are means over any states that are degenerate with them. Those within 0.3 eV can differ, since a flatter band nearby can outweigh that state.", "The rest of the states lies in shells that aren't named, such as most elements' outer s, or in no orbital, as between the atoms. Most metals' empty p shells aren't projected on, so their neighbours' counts and shares take in part of that weight.", "The remaining notes are on the crystal's structure and ground state.", "r²SCAN binds monovalent Cu in halides too weakly against divalent Cu and the metal, by 0.3 to 0.5 eV for each Cu atom in our tests against measurement. So it makes the real CuCl, CuBr and CuI unstable, and halides with less Cu too stable.", "Without a U, the gap in r²SCAN+rVV10 of a compound with moments on an open d shell can be several times too narrow.", "r²SCAN+rVV10 can choose the wrong magnetic order, or give one to a crystal that really has none."], "caution": "The crystal's structure or ground state is in some doubt; see the notes after the results.", "values": {"filled_shells": {"N 2p": {"electrons_per_atom": 3.5, "centre_eV": -5.13, "lower_mark_eV": -9.4, "upper_mark_eV": -2.1}, "H 1s": {"electrons_per_atom": 0.5, "centre_eV": -6.71, "lower_mark_eV": -10.0, "upper_mark_eV": -4.0}, "Cu 3d": {"electrons_per_atom": 9.3, "centre_eV": -2.23, "lower_mark_eV": -3.9, "upper_mark_eV": -0.7}, "C 2p": {"electrons_per_atom": 2.4, "centre_eV": -5.52, "lower_mark_eV": -9.2, "upper_mark_eV": -2.0}, "O 2p": {"electrons_per_atom": 4.6, "centre_eV": -4.57, "lower_mark_eV": -8.6, "upper_mark_eV": -1.9}, "Cl 3p": {"electrons_per_atom": 5.6, "centre_eV": -1.81, "lower_mark_eV": -3.6, "upper_mark_eV": -0.5}}, "shares_within_0.3_eV_of_the_valence_band_top_percent": {"Cl 3p": 46, "Cu 3d": 34, "N 2p": 11, "C 2p": 3, "H 1s": 1, "the rest": 5}, "shares_within_0.3_eV_of_the_conduction_band_bottom_percent": {"Cu 3d": 53, "Cl 3p": 24, "N 2p": 12, "C 2p": 3, "H 1s": 1, "the rest": 7}, "shares_of_the_highest_filled_state_percent": {"Cl 3p": 41, "Cu 3d": 27, "N 2p": 18, "C 2p": 5, "H 1s": 1, "O 2p": 1, "the rest": 7}, "shares_of_the_lowest_empty_state_percent": {"Cu 3d": 53, "Cl 3p": 25, "N 2p": 12, "C 2p": 2, "H 1s": 1, "the rest": 7}, "other_spins_edge_below_the_valence_band_top_eV": 0.22, "other_spins_edge_above_the_conduction_band_bottom_eV": 0.32, "top_and_bottom_have_opposite_spins": true}, "structure": {"cell": {"a": 7.117, "b": 9.162, "c": 11.5, "alpha": 109.61, "beta": 97, "gamma": 107.5}, "sites": [["N", "2i", 0.0823, 0.3449, 0.3839], ["N", "2i", 0.1602, 0.6094, 0.3336], ["H", "2i", 0.1297, 0.0362, 0.6175], ["H", "2i", 0.1544, 0.2396, 0.5061], ["H", "2i", 0.1475, 0.8922, 0.2124], ["H", "2i", 0.1875, 0.1861, 0.0523], ["H", "2i", 0.2351, 0.6235, 0.9244], ["H", "2i", 0.2954, 0.8364, 0.8843], ["H", "2i", 0.3359, 0.8568, 0.3921], ["H", "2i", 0.3456, 0.0548, 0.1192], ["H", "2i", 0.3816, 0.2305, 0.2209], ["H", "2i", 0.4756, 0.6591, 0.1385], ["Cu", "2i", 0.3075, 0.5701, 0.4739], ["C", "2i", 0.0033, 0.4759, 0.2481], ["C", "2i", 0.0395, 0.6737, 0.724], ["C", "2i", 0.0512, 0.2164, 0.4191], ["C", "2i", 0.0566, 0.3653, 0.8704], ["C", "2i", 0.1043, 0.9359, 0.6504], ["C", "2i", 0.109, 0.5157, 0.8558], ["C", "2i", 0.1041, 0.7724, 0.2195], ["C", "2i", 0.172, 0.3504, 0.9807], ["C", "2i", 0.1974, 0.8229, 0.7987], ["C", "2i", 0.2092, 0.7541, 0.3199], ["C", "2i", 0.2315, 0.955, 0.7605], ["C", "2i", 0.4102, 0.1109, 0.8358], ["O", "2i", 0.1024, 0.2009, 0.98], ["O", "2i", 0.2833, 0.1377, 0.1464], ["O", "2i", 0.3155, 0.4663, 0.0627], ["O", "2i", 0.4061, 0.2372, 0.8071], ["O", "2i", 0.4534, 0.8821, 0.084], ["Cl", "2i", 0.4192, 0.5156, 0.6443], ["Cl", "2i", 0.4836, 0.1625, 0.4251]], "relaxed_in": "r²SCAN+rVV10", "starting_structure": "a measured one from the Crystallography Open Database"}, "ground_state": {"method": "r²SCAN+rVV10", "program": "our DFT code", "energy_above_hull_meV_per_atom": 180, "magnetic_order": "ferromagnetic", "kind_of_order_is_decided_in_this_method": false}, "notes_on_the_results": {"notes": ["The remaining notes are on the crystal's structure and ground state.", "Its volume ends 5% smaller than in the measured structure from which it began. The calculation leaves out thermal and zero-point expansion.", "The magnetic order is undecided, since the lowest states are too close to rank with confidence.", "The gap depends on the order: in r²SCAN+rVV10 and on the same k-points, another state, with opposed spins and no net moment, has a gap that is 0.07 eV wider."]}, "run_times": {"this_property": ["Our DFT code, r²SCAN+rVV10 single point with density of states (64 atoms, 36 k-points, 378-point k-mesh for the density of states, spin-polarised): 5.0 min on 16 vCPUs (AMD EPYC)."]}}